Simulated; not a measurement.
{"formula": "Pr6Pd13Cd4", "space_group": "Im-3m", "property": "optical response and colour of a metal", "method": {"name": "r²SCAN", "program": "our DFT code", "known_error": "In our tests on 21 metals, its reflectance near 633 nm missed the measured one by 4 percentage points in the median, but by 19 to 28 in copper, TiN and AuAl₂, and in an earlier test by 38 in VN."}, "notes": ["The spectrum is that of independent particles, without local fields or spin–orbit coupling. The free electrons' damping isn't calculated, but taken as 0.1 eV. The transitions between bands are smeared by 0.1 eV, and their lifetimes, which would smooth peaks and dips, are left out.", "A reflectance is a flat surface's at normal incidence, and the colour is that of its mirror reflection in daylight. They and ε are means over polarisations. The film is free-standing and has that mean ε, and the sunlight is AM1.5G. The sphere is far smaller than the wavelength, and a value for a range is a mean over photon energy. The dip is the lowest clear local minimum from 390 to 750 nm, and its place is only rough.", "The 4f electrons of Pr are held in the core, so every transition from or to them is missing.", "The lowest plasmon is taken as the first energy at which ε₁ rises through zero with an ε₂ under 2, or under 5 if that zero is sharp. The strongest peak of energy loss can lie far higher. Over 8 eV ε₁ often grazes zero, so the plasmon can be many eV wide, and another zero could have counted. Its energy hasn't been tested against measurement.", "The remaining notes are on the crystal's structure and ground state.", "Pr is calculated as trivalent, with its 4f electrons held in the core, so their moment and levels are left out. Its PAW file is pslibrary's, regenerated with an added f projector that was set by agreement with VASP."], "structure": {"cell": {"a": 9.835}, "sites": [["Pr", "12e", 0.3026, 0, 0], ["Pd", "2a", 0, 0, 0], ["Pd", "24h", 0, 0.3396, 0.3396], ["Cd", "8c", 0.25, 0.25, 0.25]], "relaxed_in": "r²SCAN", "starting_structure": "a calculated one from the Materials Project"}, "values": {"unscreened_plasma_energy_of_free_electrons_eV": 2.78, "lowest_plasmon_eV": 10.75, "interband_onset_eV": null, "reflectance_percent": {"450 nm": 52, "550 nm": 52, "633 nm": 54, "650 nm": 56}, "permittivity_at_633_nm": {"ε1": -0.9, "ε2": 19}, "dip_in_reflectance": {"wavelength_nm": 410, "reflectance_percent": 45}, "interband_ε2": {"0.5 eV": 35, "0.75 eV": 53, "1 eV": 32, "1.25 eV": 25, "1.5 eV": 25, "2 eV": 18, "3 eV": 11, "5 eV": 6.5}, "plasmonic_quality_−ε1/ε2_at_633_nm": 0.05, "colour_CIELAB": {"L*": 78, "a*": 0, "b*": 1, "C*": 1}, "sunlight_absorbed_by_an_opaque_piece_percent": 44, "daylight_through_a_10_nm_film_percent": 24, "absorption_of_a_small_sphere_in_water_um2_per_um3": {"400 to 700 nm": 16, "700 to 1350 nm": 5.0}, "mean_interband_ε2_from_800_to_2500_nm": 35}, "ground_state": {"method": "r²SCAN", "program": "our DFT code", "energy_above_hull_meV_per_atom": 0, "magnetic_order_without_4f_moments": "none"}, "notes_on_the_results": {"notes": ["The mean ε₁ first rises through zero at 0.44 eV, but with an ε₂ of 43 that is too damped to count as a plasmon. The lowest zero that is sharp, or has little loss, is the plasmon at 10.75 eV.", "Up to 8 eV, the mean ε₂ of the transitions between bands has a local peak of 54 at 0.7 eV. It is already over 1 at 0.3 eV, the lowest energy that is looked at, so no onset is given. A clear window, in which it stays under 1 just above the plasmon, is looked for only where the plasmon lies under 5 eV.", "The absorption of a small sphere of it in water has no strong, clear peak between 0.5 and 5 eV, but rises to 82 μm² per μm³ by 5 eV. The sphere's plasmon needs ε₁ near −3.5 and a small ε₂."]}, "run_times": {"this_property": ["Our DFT code, r²SCAN single point with independent-particle optics (23 atoms, 5×5×5 k-mesh, 421 bands, k·p interpolation between the k-points): 2.0 min on 4 vCPUs (AMD EPYC)."]}}